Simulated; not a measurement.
{"material": "amorphous Zn₄₁In₂₈Sn₂₄W₇ oxide", "nominal_atomic_percent": {"In": 11.11, "O": 60.32, "Sn": 9.52, "W": 2.78, "Zn": 16.27}, "how_its_cells_were_made": "The learned potential PET-MAD-S 1.6 cooled 6 melts of about 99 atoms (starting temperature 3100 to 3600 K) at 73 to 200 K/ps, with its pressure corrected to DFT's, to 45% of their starting temperature, and then to 300 K in a few ps. VASP, in r²SCAN+rVV10 without spin, then relaxed each glass's atoms and volume at 0 K. Springs kept the hot anions from pairing. So fast a quench leaves more disorder than a real glass has, and the composition may really crystallise or unmix.", "cell": "Number 4 of 6. One cell's values scatter about the glass's.", "atoms_in_the_cell": {"In": 12, "O": 61, "Sn": 9, "W": 3, "Zn": 16}, "structure": {"method": "A learned potential's quench, last relaxed in r²SCAN+rVV10 by our DFT code.", "cubic_cell_side_angstrom": 10.798, "positions_angstrom": {"In": [[7.75, 6.3, 10.62], [2.97, 8.84, 5.51], [9.74, 1.03, 9.76], [5.84, 5.0, 2.21], [8.44, 3.04, 1.74], [0.82, 6.29, 9.21], [1.06, 9.4, 10.6], [6.8, 4.3, 7.21], [8.37, 7.02, 7.58], [6.25, 1.29, 7.61], [6.02, 8.13, 2.78], [1.54, 0.79, 7.94]], "O": [[4.91, 6.38, 3.61], [8.4, 5.35, 6.2], [6.58, 10.12, 2.27], [0.49, 7.96, 1.4], [5.75, 3.03, 8.56], [2.55, 10.52, 9.48], [4.11, 5.58, 9.63], [5.27, 1.99, 5.62], [7.3, 4.39, 0.67], [1.66, 5.22, 7.6], [9.91, 10.37, 0.54], [5.15, 8.25, 9.55], [4.83, 4.85, 6.61], [2.87, 3.18, 9.44], [6.15, 3.05, 3.11], [4.3, 8.88, 1.35], [10.05, 2.22, 0.65], [6.85, 1.73, 0.57], [3.48, 5.79, 1.37], [3.25, 3.94, 3.7], [2.46, 8.26, 3.34], [6.36, 7.3, 6.59], [10.76, 2.27, 8.24], [3.14, 10.56, 6.92], [9.62, 4.66, 2.52], [2.22, 7.73, 9.98], [3.72, 7.95, 7.3], [4.94, 8.99, 4.66], [4.69, 3.66, 0.89], [7.01, 5.73, 8.7], [4.42, 0.74, 1.91], [8.41, 7.99, 9.48], [9.87, 5.77, 10.3], [8.52, 1.31, 2.9], [2.25, 2.91, 1.36], [0.02, 10.14, 8.83], [0.21, 4.5, 5.35], [0.58, 1.94, 3.45], [1.41, 5.11, 0.08], [1.57, 10.68, 1.45], [8.69, 3.39, 4.44], [10.5, 7.05, 7.56], [8.45, 9.02, 6.9], [7.69, 2.5, 6.52], [5.89, 10.06, 7.51], [5.96, 6.81, 1.03], [2.49, 2.49, 6.52], [0.9, 8.44, 5.66], [10.79, 0.38, 6.37], [5.05, 0.23, 9.91], [10.32, 10.11, 3.46], [10.09, 6.7, 4.41], [7.46, 0.18, 5.17], [2.64, 10.79, 4.28], [7.6, 8.43, 4.11], [2.73, 6.36, 5.25], [7.42, 5.67, 3.65], [1.12, 5.55, 2.82], [8.69, 7.19, 1.53], [7.23, 9.9, 10.71], [8.16, 0.75, 8.49]], "Sn": [[3.13, 10.06, 2.47], [0.81, 6.38, 5.96], [6.7, 9.14, 5.76], [10.58, 0.79, 2.04], [10.51, 6.12, 1.39], [4.06, 7.23, 0.08], [2.92, 6.19, 3.25], [4.05, 9.59, 8.52], [7.14, 2.02, 4.51]], "W": [[5.98, 0.18, 0.68], [2.89, 4.05, 0.2], [8.94, 5.19, 4.38]], "Zn": [[3.6, 1.06, 5.57], [0.35, 8.35, 3.4], [4.14, 2.55, 2.55], [5.23, 6.79, 8.23], [0.72, 0.48, 4.68], [8.32, 10.14, 3.49], [3.48, 4.48, 8.06], [1.11, 3.73, 3.57], [0.82, 3.49, 6.94], [7.63, 9.62, 8.75], [4.83, 6.58, 5.59], [10.42, 9.28, 7.01], [8.8, 8.82, 0.57], [6.07, 3.35, 10.35], [3.87, 3.59, 5.47], [9.31, 1.46, 6.93]]}}, "density": {"method": "The volume that VASP's r²SCAN+rVV10 gave after the learned potential's quench.", "known_error": "It was 4% from the measured density (root mean square) in 45 oxide glasses and dense films.", "g_per_cm3": 6.62}, "thermal_conductivity": {"method": "Calculated by the harmonic theory of Allen and Feldman, in r²SCAN+rVV10 without spin, by our plane-wave PAW DFT code. That relaxed the cell's atoms again at its volume, to 0.003 eV/Å, and found its force constants by perturbation theory, at 500 eV and Γ. They were interpolated to 4×4×4 wavevectors, with the long-ranged forces of the Born charges. A mode's diffusivity sums its couplings to the others by the heat flux, and we gave that sum's delta function a Gaussian's standard deviation of 0.99 meV, which is four spacings of the lower half of the modes. The modes have Bose–Einstein statistics, and the structure is frozen at every temperature. Anharmonicity, the long free paths of sound waves, any electrons' heat and a film's interfaces are left out.", "known_error": "It usually reads low, and it failed its check on films. For about 55 bulk oxide glasses at room temperature, it gave a median 0.8 of the measured value, and 0.65 to 1.1 for eight in ten. About a quarter of those were measured as diffusivities, which we multiplied by our own heat capacities. For 19 oxide and nitride films the median was 0.8 too, but that range was 0.5 to 1.6, and it predicted the changes between one laboratory's films no better than assuming none. In–Zn and In–Ga–Zn oxides read 0.45 to 0.75, and no oxide of Hf or Zr could be checked. Other temperatures are nearly unchecked, and the cold values can be much lower still, as Si₃N₄'s was at 100 K.", "at_300_k_w_per_m_k": 0.786, "along_x_y_and_z_at_300_k_w_per_m_k": [0.732, 0.769, 0.856], "by_temperature_w_per_m_k": {"100 K": 0.435, "150 K": 0.579, "200 K": 0.676, "250 K": 0.741, "300 K": 0.786, "400 K": 0.84, "500 K": 0.868, "600 K": 0.885}}, "dielectric_response": {"method": "Perturbation theory in r²SCAN+rVV10 by our DFT code, on a shifted 2×2×2 mesh, with the ions' part from the harmonic modes at Γ. One soft mode can dominate that part in a cell.", "known_error": "These weren't themselves checked against measurements. In 356 oxide cells both constants were a median 2% above those of a method in VASP, whose static constant erred by about 25% against measured oxides. That one was 1.6 to 1.8 times too high for five of nine films with much La or Zr, and only 0.4 to 0.6 of the four highest measured constants, those of Nb₂O₅, SrTa₂O₆, LaLuO₃ and a bismuth borate.", "electronic_dielectric_constant": 4.4, "static_dielectric_constant": 16.4, "mean_born_charges_e": {"In": 3.32, "O": -2.13, "Sn": 4.09, "W": 5.8, "Zn": 2.23}}, "notes_on_the_results": {"remarks": ["1 of the 6 melts showed Bragg peaks at first, and ended amorphous only when cooled again, faster."]}, "run_times": ["r²SCAN+rVV10 relaxation, perturbation theory with a field and Allen–Feldman sums in our DFT code (101 atoms): 625 s on 16 vCPUs (AMD EPYC)."]}